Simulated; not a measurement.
{"formula": "C16H12N2S4", "space_group": "P-1", "property": "refractive index and optical absorption", "method": {"name": "r²SCAN+rVV10 by independent particles, moved to HSE06's gap, without excitons, local fields, phonons or spin–orbit coupling", "program": "dft", "known_error": "In our tests on three crystals of molecules or rare-gas atoms the refractive index was 6 to 9% too high, partly because their relaxed cells are denser than the measured ones."}, "notes": ["Local fields, which are strong in a molecule or a molecular ion, would lower the index most along its bonds, and can halve the birefringence.", "The onsets rest on HSE06's gap, which is too narrow in such crystals, and leave out excitons, which lower a real edge and so take back much of that error, or reverse it. In our two tests, that gap lay 0.3 and 0.4 eV above the measured edge of absorption.", "Coordinates of k are in the reciprocal axes of the conventional cell.", "The remaining notes are on the crystal's structure and ground state.", "In a crystal of molecules, the gap in r²SCAN+rVV10 was typically 35 to 45% narrower than by G₀W₀ in our tests."], "values": {"refractive_index_at_long_wavelengths": 1.96, "electronic_permittivity": 3.83, "refractive_index_at_589_nm": 2.05, "refractive_index_at_589_nm_by_polarisation": {"nearly perpendicular to the bc plane": 1.62, "at 21° from c": 2.06, "at 10° from b": 2.39}, "birefringence_at_long_wavelengths": 0.642, "birefringence_at_589_nm": 0.776, "abbe_number": 13, "onset_of_direct_absorption_at_1_per_μm_eV": 3.57, "onset_above_band_gap_eV": 0.07, "onset_of_direct_absorption_at_10_per_μm_eV": 3.71, "direct_absorption_at_589_nm_per_μm": 0, "efficiency_of_an_ideal_solar_cell_0.5_μm_thick_by_direct_absorption_percent": 1.0}, "structure": {"cell": {"a": 7.346, "b": 9.948, "c": 11.28, "alpha": 101.8, "beta": 103.66, "gamma": 99.99}, "sites": [["C", "2i", 0.1147, 0.2423, 0.4113], ["C", "2i", 0.1342, 0.0223, 0.2337], ["C", "2i", 0.1625, 0.7817, 0.1542], ["C", "2i", 0.1668, 0.8226, 0.2825], ["C", "2i", 0.179, 0.6482, 0.0986], ["C", "2i", 0.1883, 0.726, 0.3559], ["C", "2i", 0.2009, 0.5538, 0.1734], ["C", "2i", 0.2054, 0.5926, 0.3006], ["C", "2i", 0.3085, 0.4312, 0.6993], ["C", "2i", 0.3199, 0.2844, 0.498], ["C", "2i", 0.3322, 0.1997, 0.6926], ["C", "2i", 0.3335, 0.2448, 0.8189], ["C", "2i", 0.3453, 0.0628, 0.643], ["C", "2i", 0.3494, 0.1548, 0.8983], ["C", "2i", 0.3615, 0.9735, 0.7226], ["C", "2i", 0.3633, 0.0184, 0.8485], ["H", "2i", 0.0296, 0.1517, 0.4299], ["H", "2i", 0.0443, 0.3305, 0.4217], ["H", "2i", 0.175, 0.6185, 0], ["H", "2i", 0.1915, 0.7556, 0.4545], ["H", "2i", 0.2155, 0.449, 0.1327], ["H", "2i", 0.2239, 0.5183, 0.3581], ["H", "2i", 0.3382, 0.0263, 0.5443], ["H", "2i", 0.3513, 0.1902, 0.9963], ["H", "2i", 0.3728, 0.8663, 0.6871], ["H", "2i", 0.3742, 0.9454, 0.9076], ["H", "2i", 0.3975, 0.2027, 0.4771], ["H", "2i", 0.3989, 0.3825, 0.4874], ["N", "2i", 0.1511, 0.9592, 0.3244], ["N", "2i", 0.3192, 0.3055, 0.6295], ["S", "2i", 0.1097, 0.1949, 0.2469], ["S", "2i", 0.1357, 0.9213, 0.0869], ["S", "2i", 0.2952, 0.5777, 0.6524], ["S", "2i", 0.3146, 0.4192, 0.8519]], "relaxed_in": "r²SCAN+rVV10", "starting_structure": "a measured one from the Crystallography Open Database"}, "ground_state": {"method": "r²SCAN+rVV10", "program": "dft", "energy_above_hull_meV_per_atom": 192, "magnetic_order": "none"}, "notes_on_the_results": {"notes": ["Every transition is moved up by 0.68 eV, which makes the least direct gap 3.55 eV, as in HSE06. The band gap in HSE06 is 3.50 eV, and without phonons nothing is absorbed between the two.", "The transition across r²SCAN+rVV10's least direct gap, at the zone-boundary point k = (0.5, 0, −0.5), is forbidden or nearly so: its Kane energy 2|p|²/m is under 0.01 eV. The first transition at that point whose mean Kane energy is 1 eV or more lies 0.30 eV higher.", "Some polarisation reaches 1 per μm at 3.55 eV, and at 3.78 eV all of them do, a spread of 0.22 eV. The first polarisation lies at 26° from b and the last at 32° from a, 86° apart.", "Up to 11 eV, the mean ε₂, smoothed by 0.1 eV, has 5 peaks, of which the lowest in energy and the most prominent are 3.7 at 3.9 eV, 5.0 at 4.5 eV, 2.2 at 6.1 eV and 2.5 at 8.0 eV.", "The remaining notes are on the crystal's structure and ground state.", "Its volume ends 6% smaller than in the measured structure from which it began. The calculation leaves out thermal and zero-point expansion."]}, "run_times": {"this_property": ["HSE06 single point with band energies (68 atoms, 12 k-points, bands at 6 k-points): 55 s on 32 vCPUs (Intel Xeon).", "r²SCAN+rVV10 single point with independent-particle optics (68 atoms, 36 k-points, 286 bands, k·p interpolation between the k-points): 99 s on 16 vCPUs (Intel Xeon).", "r²SCAN+rVV10 single point with independent-particle optics (68 atoms, 36 k-points, 1 k-point for the optics, 98 empty bands): 27 s on 16 vCPUs (AMD EPYC).", "Together these used 63 vCPU-minutes."]}}